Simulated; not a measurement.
{"material": "β-Al₁.₅In₀.₂₅Ga₀.₂₅O₃/β-Al₀.₅In₀.₂₅Ga₁.₂₅O₃ on β-Al₁.₂₅In₀.₂₅Ga₀.₅O₃(−201)", "family": "junctions of β-Ga₂O₃'s alloys", "design": {"substrate": "beta-Al1.25In0.25Ga0.5O3", "face": "-201", "first": "beta-Al1.5In0.25Ga0.25O3", "second": "beta-Al0.5In0.25Ga1.25O3"}, "junction": "β-Al₁.₅In₀.₂₅Ga₀.₂₅O₃/β-Al₀.₅In₀.₂₅Ga₁.₂₅O₃ on β-Al₁.₂₅In₀.₂₅Ga₀.₅O₃(−201)", "structure": "β-gallia", "substrate": "β-Al₁.₂₅In₀.₂₅Ga₀.₅O₃", "face": "(−201)", "method": {"program": "dft", "version": "0.2.0 for most permittivities and relaxations of superlattices", "settings": "PAW at 520 eV. Each layer is relaxed in r²SCAN as a strained bulk crystal. Its band edges are those of a dielectric-dependent hybrid, which is PBE0 with its share of exact exchange set once to the inverse of the layer's electronic permittivity in r²SCAN. r²SCAN adds the shifts from a finer k-mesh and from spin–orbit coupling. The potentials at the atoms of an r²SCAN superlattice line up the two layers, whose middles are held while the interfaces relax, and the barriers are the mean of its two interfaces'."}, "check_against_measurements": {"summary": "The barrier for electrons was compared with 10 measured junctions of β-(Al,Ga)₂O₃ on β-Ga₂O₃ (Bhuiyan et al., 2020, 2021 and 2023; Wakabayashi et al., 2018), each a valence offset from photoemission plus measured gaps, with up to 52% Al, which was rounded to eighths. Its mean error was 0.07 eV in a value and 0.12 eV in a change between two junctions, but nine of the ten come from one laboratory and are uncertain by 0.15 to 0.2 eV, and four are on (100), which isn't offered here since its calculated value depends by up to 0.2 eV on where the alloy's cell is cut. The barrier for holes, on which the type of alignment rests, failed its check, and the face's effect, alloys with In or more Al, other substrates and the gaps are unchecked.", "properties": {"barrier for electrons": {"bar": "met", "least_change_taken_as_resolved": "0.2 eV"}}, "failed": {"barrier for holes": "an error in a change of 0.133 eV, against a bar of 0.06 and 0.125 for predicting no change"}}, "warnings": "An alloy is one small ordered cell, the interfaces are undoped, and the atoms don't vibrate. Whether a layer could be grown, or would relax its strain, separate or take another structure, is untested.", "definitions": "The barrier for electrons is the second layer's conduction edge less the first's, and that for holes is the first's valence edge less the second's. Of the four methods, the last is the result, and the only one that the check against measurements speaks of. The substrate only sets the lattice in the plane. Strain is positive under tension, against a lattice that in an alloy is interpolated linearly between calculated ones.", "barriers_from_the_first_layer_into_the_second_eV": {"r²SCAN": {"electrons": -0.68, "holes": -0.069}, "HSE06": {"electrons": -0.626, "holes": -0.105}, "dielectric-dependent hybrid": {"electrons": -0.746, "holes": -0.341}, "that hybrid with spin–orbit coupling": {"electrons": -0.747, "holes": -0.34}}, "calculated_alignment": "straddling (type I)", "layers": [{"material": "β-Al₁.₅In₀.₂₅Ga₀.₂₅O₃", "is_an_ordered_model_of_an_alloy": true, "strains_along_the_cell_vectors_in_the_plane_percent": [0.48, 0.54], "principal_strains_in_the_plane_percent": [0.48, 0.54], "strain_along_the_growth_percent": -0.33, "mean_bonds_A": {"In–O": 2.131, "Al–O": 1.952, "Al–O in tetrahedra": 1.781, "Ga–O in tetrahedra": 1.827}, "electronic_permittivity_r2scan": 3.21, "share_of_exact_exchange": 0.312, "orbitals_of_the_edges_r2scan": {"valence": {"O 2p": 0.978, "Al 3p": 0.013}, "conduction": {"O 2s": 0.277, "O 2p": 0.117, "In 5s": 0.219, "Al 3s": 0.199, "Al 3p": 0.02, "Ga 4s": 0.159, "Ga 4p": 0.005}}, "gap_eV": {"r²SCAN": 3.86, "HSE06": 4.948, "dielectric-dependent hybrid": 6.328, "that hybrid with spin–orbit coupling": 6.329}, "structure_before_relaxing_A": {"symbols": ["O", "O", "O", "O", "O", "O", "O", "O", "O", "O", "O", "O", "In", "Al", "Al", "Al", "Al", "Ga", "Al", "Al"], "cell": [[14.651088, 0.0, 0.0], [0.0, 3.005, 0.0], [3.367641, 0.0, 4.600932]], "positions": [[3.265416, 0.0, 0.998402], [10.590961, 1.5025, 0.998402], [12.97454, 0.0, 1.012205], [5.648996, 1.5025, 1.012205], [8.159365, 0.0, 1.219247], [15.484909, 1.5025, 1.219247], [9.859365, 0.0, 3.381685], [2.533821, 1.5025, 3.381685], [5.04419, 0.0, 3.588727], [12.369734, 1.5025, 3.588727], [14.753313, 0.0, 3.60253], [7.427769, 1.5025, 3.60253], [5.001576, 0.0, 0.027606], [12.32712, 1.5025, 0.027606], [13.017154, 0.0, 4.573327], [5.69161, 1.5025, 4.573327], [14.629032, 0.0, 1.771359], [7.303488, 1.5025, 1.771359], [3.389697, 0.0, 2.829573], [10.715242, 1.5025, 2.829573]]}, "structure_after_relaxing_A": {"symbols": ["O", "O", "O", "O", "O", "O", "O", "O", "O", "O", "O", "O", "In", "Al", "Al", "Al", "Al", "Ga", "Al", "Al"], "cell": [[14.651088, 0.0, 0.0], [0.0, 3.005, 0.0], [3.415891, 0.0, 4.599601]], "positions": [[3.071001, -0.0, 1.073781], [10.713698, 1.5025, 0.972642], [13.01801, 0.0, 0.957796], [5.734701, 1.5025, 1.156506], [8.348518, 0.0, 1.203942], [15.375614, 1.5025, 1.255281], [10.151354, 0.0, 3.282299], [2.51747, 1.5025, 3.384469], [4.865183, -0.0, 3.69654], [12.481638, 1.5025, 3.627545], [14.796245, 0.0, 3.570224], [7.251291, 1.5025, 3.562424], [4.990014, 0.0, -0.034208], [12.348411, 1.5025, -0.016154], [13.177722, 0.0, 4.56753], [5.552404, 1.5025, 4.624035], [14.600395, -0.0, 1.766105], [7.43709, 1.5025, 1.717572], [3.300191, -0.0, 2.864102], [10.938844, 1.5025, 2.763579]]}}, {"material": "β-Al₀.₅In₀.₂₅Ga₁.₂₅O₃", "is_an_ordered_model_of_an_alloy": true, "strains_along_the_cell_vectors_in_the_plane_percent": [-1.39, -1.6], "principal_strains_in_the_plane_percent": [-1.6, -1.39], "strain_along_the_growth_percent": 1.23, "mean_bonds_A": {"In–O": 2.125, "Al–O": 1.944, "Ga–O": 1.985, "Ga–O in tetrahedra": 1.84}, "electronic_permittivity_r2scan": 3.59, "share_of_exact_exchange": 0.279, "orbitals_of_the_edges_r2scan": {"valence": {"O 2p": 0.977, "Ga 4p": 0.007, "Ga 3d": 0.005}, "conduction": {"O 2s": 0.295, "O 2p": 0.068, "In 5s": 0.135, "Al 3s": 0.073, "Ga 4s": 0.41, "Ga 4p": 0.011}}, "gap_eV": {"r²SCAN": 3.11, "HSE06": 4.217, "dielectric-dependent hybrid": 5.24, "that hybrid with spin–orbit coupling": 5.242}, "structure_before_relaxing_A": {"symbols": ["O", "O", "O", "O", "O", "O", "O", "O", "O", "O", "O", "O", "In", "Al", "Ga", "Al", "Ga", "Ga", "Ga", "Ga"], "cell": [[14.651088, 0.0, 0.0], [0.0, 3.005, 0.0], [3.465121, 0.0, 4.734242]], "positions": [[3.28657, 0.0, 1.027331], [10.612114, 1.5025, 1.027331], [12.995985, 0.0, 1.041533], [5.670441, 1.5025, 1.041533], [8.185197, 0.0, 1.254574], [15.510741, 1.5025, 1.254574], [9.931013, 0.0, 3.479668], [2.605468, 1.5025, 3.479668], [5.120224, 0.0, 3.692709], [12.445768, 1.5025, 3.692709], [14.82964, 0.0, 3.706912], [7.504096, 1.5025, 3.706912], [5.002161, 0.0, 0.028405], [12.327705, 1.5025, 0.028405], [13.114049, 0.0, 4.705837], [5.788505, 1.5025, 4.705837], [14.666562, 0.0, 1.822683], [7.341018, 1.5025, 1.822683], [3.449647, 0.0, 2.911559], [10.775192, 1.5025, 2.911559]]}, "structure_after_relaxing_A": {"symbols": ["O", "O", "O", "O", "O", "O", "O", "O", "O", "O", "O", "O", "In", "Al", "Ga", "Al", "Ga", "Ga", "Ga", "Ga"], "cell": [[14.651088, 0.0, 0.0], [0.0, 3.005, 0.0], [3.430858, 0.0, 4.749382]], "positions": [[3.096891, 0.0, 1.064511], [10.701235, 1.5025, 0.957245], [12.964507, 0.0, 0.982489], [5.693238, 1.5025, 1.252838], [8.252982, 0.0, 1.250485], [15.453061, 1.5025, 1.249953], [10.056535, 0.0, 3.395624], [2.519764, 1.5025, 3.529833], [4.980442, 0.0, 3.827063], [12.519846, 1.5025, 3.671503], [14.869447, 0.0, 3.712575], [7.301452, 1.5025, 3.706874], [5.005935, 0.0, 0.009007], [12.35374, 1.5025, -0.02958], [13.150556, 0.0, 4.71536], [5.614982, 1.5025, 4.771235], [14.598707, 0.0, 1.845344], [7.389094, 1.5025, 1.859768], [3.377264, 0.0, 2.923219], [10.919791, 1.5025, 2.798475]]}}], "superlattice": {"thicknesses_A": {"β-Al₀.₅In₀.₂₅Ga₁.₂₅O₃": 14.2, "β-Al₁.₅In₀.₂₅Ga₀.₂₅O₃": 13.8}, "atoms_held": [1, 4, 7, 10, 13, 16, 19, 22, 25, 28, 31, 34, 37, 40, 43, 46, 49, 52, 55, 58, 61, 64, 67, 70, 73, 76, 79, 82, 85, 88, 91, 94, 97, 100, 103, 106, 109, 112, 115, 118], "structure_before_relaxing_A": {"symbols": ["O", "O", "O", "O", "O", "O", "O", "O", "O", "O", "O", "O", "O", "O", "O", "O", "O", "O", "O", "O", "O", "O", "O", "O", "O", "O", "O", "O", "O", "O", "O", "O", "O", "O", "O", "O", "In", "In", "In", "Al", "Al", "Al", "Ga", "Ga", "Ga", "Al", "Al", "Al", "Ga", "Ga", "Ga", "Ga", "Ga", "Ga", "Ga", "Ga", "Ga", "Ga", "Ga", "Ga", "O", "O", "O", "O", "O", "O", "O", "O", "O", "O", "O", "O", "O", "O", "O", "O", "O", "O", "O", "O", "O", "O", "O", "O", "O", "O", "O", "O", "O", "O", "O", "O", "O", "O", "O", "O", "In", "In", "In", "Al", "Al", "Al", "Al", "Al", "Al", "Al", "Al", "Al", "Al", "Al", "Al", "Ga", "Ga", "Ga", "Al", "Al", "Al", "Al", "Al", "Al"], "cell": [[14.651088, 0.0, 0.0], [0.0, 3.005, 0.0], [5.889159, 0.0, 28.046949]], "positions": [[3.096891, 0.0, 1.064511], [6.527749, 0.0, 5.813893], [9.958607, 0.0, 10.563275], [10.701235, 1.5025, 0.957245], [14.132093, 1.5025, 5.706627], [2.911863, 1.5025, 10.456009], [12.964507, 0.0, 0.982489], [1.744277, 0.0, 5.731871], [5.175135, 0.0, 10.481253], [5.693238, 1.5025, 1.252838], [9.124096, 1.5025, 6.00222], [12.554954, 1.5025, 10.751602], [8.252982, 0.0, 1.250485], [11.68384, 0.0, 5.999867], [15.114698, 0.0, 10.749249], [0.801973, 1.5025, 1.249953], [4.232831, 1.5025, 5.999335], [7.663689, 1.5025, 10.748717], [10.056535, 0.0, 3.395624], [13.487393, 0.0, 8.145006], [16.918251, 0.0, 12.894388], [2.519764, 1.5025, 3.529833], [5.950622, 1.5025, 8.279215], [9.38148, 1.5025, 13.028597], [4.980442, 0.0, 3.827063], [8.4113, 0.0, 8.576445], [11.842158, 0.0, 13.325827], [12.519846, 1.5025, 3.671503], [15.950704, 1.5025, 8.420885], [4.730474, 1.5025, 13.170267], [14.869447, 0.0, 3.712575], [3.649217, 0.0, 8.461957], [7.080075, 0.0, 13.211339], [7.301452, 1.5025, 3.706874], [10.73231, 1.5025, 8.456256], [14.163168, 1.5025, 13.205638], [5.005935, 0.0, 0.009007], [8.436793, 0.0, 4.758389], [11.867651, 0.0, 9.507771], [18.242899, 1.5025, 28.017369], [1.13351, 1.5025, 4.719802], [4.564368, 1.5025, 9.469184], [13.150556, 0.0, 4.71536], [16.581414, 0.0, 9.464742], [5.361184, 0.0, 14.214124], [5.614982, 1.5025, 4.771235], [9.04584, 1.5025, 9.520617], [12.476698, 1.5025, 14.269999], [14.598707, 0.0, 1.845344], [3.378477, 0.0, 6.594726], [6.809335, 0.0, 11.344108], [7.389094, 1.5025, 1.859768], [10.819952, 1.5025, 6.60915], [14.25081, 1.5025, 11.358532], [3.377264, 0.0, 2.923219], [6.808122, 0.0, 7.672601], [10.23898, 0.0, 12.421983], [10.919791, 1.5025, 2.798475], [14.350649, 1.5025, 7.547857], [3.130419, 1.5025, 12.297239], [13.363575, 0.0, 15.321927], [16.779466, 0.0, 19.921528], [5.544269, 0.0, 24.521129], [6.355184, 1.5025, 15.220788], [9.771075, 1.5025, 19.820389], [13.186966, 1.5025, 24.41999], [8.659496, 0.0, 15.205942], [12.075387, 0.0, 19.805543], [15.491278, 0.0, 24.405144], [16.027275, 1.5025, 15.404652], [4.792078, 1.5025, 20.004253], [8.207969, 1.5025, 24.603854], [3.990004, 0.0, 15.452088], [7.405895, 0.0, 20.051689], [10.821786, 0.0, 24.65129], [11.0171, 1.5025, 15.503427], [14.432991, 1.5025, 20.103028], [17.848882, 1.5025, 24.702629], [5.79284, 0.0, 17.530445], [9.208731, 0.0, 22.130046], [12.624622, 0.0, 26.729647], [12.810044, 1.5025, 17.632615], [16.225935, 1.5025, 22.232216], [19.641826, 1.5025, 26.831817], [15.157757, 0.0, 17.944686], [18.573648, 0.0, 22.544287], [7.338451, 0.0, 27.143888], [8.123124, 1.5025, 17.875691], [11.539015, 1.5025, 22.475292], [14.954906, 1.5025, 27.074893], [10.437731, 0.0, 17.81837], [13.853622, 0.0, 22.417971], [17.269513, 0.0, 27.017572], [17.543865, 1.5025, 17.81057], [6.308668, 1.5025, 22.410171], [9.724559, 1.5025, 27.009772], [15.282588, 0.0, 14.213938], [4.047391, 0.0, 18.813539], [7.463282, 0.0, 23.41314], [7.989897, 1.5025, 14.231992], [11.405788, 1.5025, 18.831593], [14.821679, 1.5025, 23.431194], [8.819208, 0.0, 18.815676], [12.235099, 0.0, 23.415277], [15.65099, 0.0, 28.014878], [15.844978, 1.5025, 18.872181], [19.260869, 1.5025, 23.471782], [2.136513, 1.5025, 0.024434], [10.241881, 0.0, 16.014251], [13.657772, 0.0, 20.613852], [17.073663, 0.0, 25.213453], [17.729664, 1.5025, 15.965718], [6.494467, 1.5025, 20.565319], [9.910358, 1.5025, 25.16492], [13.592765, 0.0, 17.112248], [17.008656, 0.0, 21.711849], [5.773459, 0.0, 26.31145], [6.58033, 1.5025, 17.011725], [9.996221, 1.5025, 21.611326], [13.412112, 1.5025, 26.210927]]}, "structure_after_relaxing_A": {"symbols": ["O", "O", "O", "O", "O", "O", "O", "O", "O", "O", "O", "O", "O", "O", "O", "O", "O", "O", "O", "O", "O", "O", "O", "O", "O", "O", "O", "O", "O", "O", "O", "O", "O", "O", "O", "O", "In", "In", "In", "Al", "Al", "Al", "Ga", "Ga", "Ga", "Al", "Al", "Al", "Ga", "Ga", "Ga", "Ga", "Ga", "Ga", "Ga", "Ga", "Ga", "Ga", "Ga", "Ga", "O", "O", "O", "O", "O", "O", "O", "O", "O", "O", "O", "O", "O", "O", "O", "O", "O", "O", "O", "O", "O", "O", "O", "O", "O", "O", "O", "O", "O", "O", "O", "O", "O", "O", "O", "O", "In", "In", "In", "Al", "Al", "Al", "Al", "Al", "Al", "Al", "Al", "Al", "Al", "Al", "Al", "Ga", "Ga", "Ga", "Al", "Al", "Al", "Al", "Al", "Al"], "cell": [[14.651088, 0.0, 0.0], [0.0, 3.005, 0.0], [5.889159, 0.0, 28.046949]], "positions": [[3.096126, 0.0, 1.063037], [6.527749, 0.0, 5.813893], [9.955884, 0.0, 10.551215], [10.658494, 1.5025, 0.935146], [14.132093, 1.5025, 5.706627], [2.912145, 1.5025, 10.45683], [12.939969, 0.0, 0.98161], [1.744277, 0.0, 5.731871], [5.173765, 0.0, 10.48547], [5.747562, 1.5025, 1.237993], [9.124096, 1.5025, 6.00222], [12.538762, 1.5025, 10.747721], [8.325778, 0.0, 1.243274], [11.68384, 0.0, 5.999867], [15.109477, 0.0, 10.748023], [0.789753, 1.5025, 1.265609], [4.232831, 1.5025, 5.999335], [7.66087, 1.5025, 10.745538], [10.068526, 0.0, 3.402544], [13.487393, 0.0, 8.145006], [16.93408, 0.0, 12.889302], [2.518228, 1.5025, 3.531863], [5.950622, 1.5025, 8.279215], [9.379331, 1.5025, 12.998773], [4.978311, 0.0, 3.822682], [8.4113, 0.0, 8.576445], [11.818632, 0.0, 13.335823], [12.518635, 1.5025, 3.660008], [15.950704, 1.5025, 8.420885], [4.760276, 1.5025, 13.175754], [14.865409, 0.0, 3.715468], [3.649217, 0.0, 8.461957], [7.102093, 0.0, 13.213368], [7.312226, 1.5025, 3.694176], [10.73231, 1.5025, 8.456256], [14.124712, 1.5025, 13.184412], [5.025349, 0.0, 0.017471], [8.436793, 0.0, 4.758389], [11.863384, 0.0, 9.496934], [18.206029, 1.5025, 28.02349], [1.13351, 1.5025, 4.719802], [4.564064, 1.5025, 9.468376], [13.145592, 0.0, 4.710392], [16.581414, 0.0, 9.464742], [5.416565, 0.0, 14.216371], [5.615075, 1.5025, 4.763942], [9.04584, 1.5025, 9.520617], [12.446704, 1.5025, 14.277034], [14.580703, 0.0, 1.851755], [3.378477, 0.0, 6.594726], [6.810828, 0.0, 11.346281], [7.448052, 1.5025, 1.84259], [10.819952, 1.5025, 6.60915], [14.237018, 1.5025, 11.337788], [3.371105, 0.0, 2.921287], [6.808122, 0.0, 7.672601], [10.233467, 0.0, 12.403214], [10.914884, 1.5025, 2.778985], [14.350649, 1.5025, 7.547857], [3.157106, 1.5025, 12.298535], [13.365776, 0.0, 15.323852], [16.779466, 0.0, 19.921528], [5.545923, 0.0, 24.533112], [6.401158, 1.5025, 15.242969], [9.771075, 1.5025, 19.820389], [13.185578, 1.5025, 24.420849], [8.684996, 0.0, 15.204844], [12.075387, 0.0, 19.805543], [15.492326, 0.0, 24.400874], [15.974215, 1.5025, 15.416931], [4.792078, 1.5025, 20.004253], [8.220087, 1.5025, 24.610495], [3.921221, 0.0, 15.456077], [7.405895, 0.0, 20.051689], [10.823515, 0.0, 24.648617], [11.031264, 1.5025, 15.491798], [14.432991, 1.5025, 20.103028], [17.851093, 1.5025, 24.705366], [5.785842, 0.0, 17.528061], [9.208731, 0.0, 22.130046], [12.606218, 0.0, 26.733673], [12.812529, 1.5025, 17.63176], [16.225935, 1.5025, 22.232216], [19.643344, 1.5025, 26.859729], [15.160062, 0.0, 17.950262], [18.573648, 0.0, 22.544287], [7.359337, 0.0, 27.138602], [8.125092, 1.5025, 17.885631], [11.539015, 1.5025, 22.475292], [14.924891, 1.5025, 27.070516], [10.441851, 0.0, 17.815663], [13.853622, 0.0, 22.417971], [17.249048, 0.0, 27.014452], [17.534242, 1.5025, 17.82133], [6.308668, 1.5025, 22.410171], [9.761426, 1.5025, 27.029466], [15.26169, 0.0, 14.20304], [4.047391, 0.0, 18.813539], [7.467309, 0.0, 23.424107], [8.029042, 1.5025, 14.225761], [11.405788, 1.5025, 18.831593], [14.82133, 1.5025, 23.432413], [8.823603, 0.0, 18.820218], [12.235099, 0.0, 23.415277], [15.601398, 0.0, 28.013085], [15.844885, 1.5025, 18.879711], [19.260869, 1.5025, 23.471782], [2.16553, 1.5025, 0.019075], [10.259212, 0.0, 16.008837], [13.657772, 0.0, 20.613852], [17.071597, 0.0, 25.210949], [17.671855, 1.5025, 15.979306], [6.494467, 1.5025, 20.565319], [9.922088, 1.5025, 25.184358], [13.599235, 0.0, 17.114659], [17.008656, 0.0, 21.711849], [5.780595, 0.0, 26.328972], [6.585375, 1.5025, 17.029245], [9.996221, 1.5025, 21.611326], [13.386826, 1.5025, 26.211784]]}}, "run_times": ["r²SCAN relaxation of a strained layer in the DFT code, 2 runs (20 atoms): 42 s each on 16 vCPUs (AMD EPYC).", "r²SCAN bands and permittivity of a strained layer in the DFT code, 2 runs (20 atoms): 77 to 123 s each on 16 vCPUs (AMD EPYC, Intel Xeon).", "r²SCAN, HSE06, dielectric-dependent hybrid and spin–orbit levels of a strained layer in the DFT code, 2 runs (20 atoms): 36 to 48 s each on 16 vCPUs (AMD EPYC, Intel Xeon).", "r²SCAN relaxation of the superlattice (120 atoms): 84 s on 16 vCPUs (AMD EPYC)."]}